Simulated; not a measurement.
{"formula": "HfGeO4", "space_group": "I4_1/a", "property": "point defect", "of": {"defect": "Sb on Ge's site"}, "method": {"name": "HSE06 supercell at one k-point, with the atoms relaxed from where r²SCAN left them after a search in PBEsol, and corrected for its size, with r²SCAN's changes of energy in a larger supercell of 192 atoms", "program": "VASP 6.6.1, with our DFT code for the band gap and the permittivities, and pydefect 0.10.1 for the correction", "known_error": "Twenty donors' levels were 0.13 eV from measured ones on average, but the eight deeper than 0.1 eV were 0.3 off and the worst 1.2; those tests had no larger supercell and no relaxation in the hybrid."}, "notes": ["Charges from +1 to −1 were calculated, in a supercell of 96 atoms whose images lie 9.7 Å apart. There, at one mean-value k-point, away from Γ, VASP relaxed nine defect structures with PBEsol, and then, with r²SCAN, the best at each charge that the defect held. A relaxation stops, often at its first step in the second functional, once it is predicted to gain under 4 meV more in the first or 8 meV in the second, and that gain is counted. One that runs out of steps may have up to 50 meV left. The size correction (after Kumagai and Oba) uses a static permittivity of 13.9 to 17.3 by axis.", "Only the nearest neighbours are listed, so longer bonds may be left out.", "The remaining notes are on the crystal's structure and ground state.", "The gap in r²SCAN is typically 20 to 30% too narrow, by our tests."], "caution": "Some of these results are doubtful; see the notes after them.", "values": {"host_band_gap_eV": 6.24, "stable_charges": [1, -1], "further_charges_may_be_stable": true, "transition_levels": [{"charges": "+1/-1", "above_valence_band_eV": 4.2, "below_conduction_band_eV": 2.05}]}, "structure": {"origin_choice": 2, "cell": {"a": 4.854, "c": 10.52}, "sites": [["Hf", "4a", 0, 0.25, 0.125], ["Ge", "4b", 0, 0.25, 0.625], ["O", "16f", 0.1725, 0.0183, 0.2933]], "relaxed_in": "r²SCAN", "starting_structure": "a measured one from the Crystallography Open Database"}, "ground_state": {"method": "r²SCAN", "program": "our DFT code", "energy_above_hull_meV_per_atom": 0, "magnetic_order": "none"}, "notes_on_the_results": {"notes": ["VASP then relaxed the perfect cell and three of the defect's structures in HSE06, on the same lattice. The perfect cell's atoms hardly moved. The valence-band top is the perfect cell's highest level, moved by r²SCAN's step from its k-point to the true top. The gap of 6.24 eV is HSE06's by our DFT code on r²SCAN's structure, plus the 0.03 eV by which relaxing widened it at the cell's k-point. These values leave out spin–orbit coupling, which hardly changes the ground state's gap.", "With r²SCAN, VASP also relaxed the states that are stable or nearly so in a larger supercell, of 192 atoms whose images lie 13.7 Å apart, and corrected them likewise. That changed their energies by +0.03 eV at +1, −0.02 eV at 0 and −0.08 eV at −1. HSE06 wasn't run in that cell, and its energies at those charges are given the same changes.", "As the Fermi level rises through the gap, the defect's charge goes from +1 to −1. (+1/−1) lies 4.20 eV above the valence-band top and 2.05 eV below the conduction-band bottom. It takes more than one electron at once, but there the charge 0 lies 0.08 eV higher, so near that a negative U isn't shown.", "Counting from the valence-band top, the study from r²SCAN's energies, in HSE06's gap of 6.21 eV on r²SCAN's structure, has (+1/−1) at 4.15 eV.", "At a charge of +1, it has 4 O at 1.88 Å, where Ge had 4 O at 1.77 Å. At a charge of −1, it has 4 O at 2.08 Å, where Ge had 4 O at 1.77 Å.", "The defect's own relaxation in HSE06 gained 0.01 eV at +1, 0.00 eV at 0 and 0.01 eV at −1.", "The following capture's numbers are only for information, and aren't settled, since one of its two states isn't counted as stable. At a charge of −1 the defect can capture a hole from the valence-band top, which frees 4.12 eV. The atoms then move, by 1.7 amu^½ Å in mass-weighted distance, and give 1.08 eV to phonons, so the emission peaks at 3.04 eV. Of that relaxation, 0.31 eV is the correction for the cell's size, mostly for the ions' polarisation beyond it. The motion and its forces are only those within the cell. By the forces that set off that motion, the phonons' mean energy is 77 meV, and so the Huang–Rhys factor is 14. That makes the band 0.68 eV wide at half its height in the cold, and 0.72 eV at 300 K. The two states' parabolas cross 2.1 eV up, which is the classical barrier to capture without light. Any error in HSE06's gap passes into these energies. This capture is at the level (0/−1), 4.12 eV above the valence-band top and 2.12 eV below the conduction-band bottom. That isn't among the levels above, since the state at a charge of 0 misses being stable by 0.08 eV where it comes nearest. In that state, with one unpaired electron and 85% of the atoms' spin on one Sb and four O, it has 4 O at 1.98 Å, where Ge had 4 O at 1.77 Å.", "HSE06 often makes so wide a gap too narrow, by a few tenths of an eV or, in the widest, by over 2 eV, so levels may lie further from one edge or both than is given, and one just inside the true gap may be missed."]}, "run_times": {"this_property": ["Our DFT code, r²SCAN single point (12 atoms, 75 k-points): 5 s on 4 vCPUs (Intel Xeon 6975P-C).", "Our DFT code, HSE06 single point with band energies (12 atoms, 4×4×4 k-mesh, bands at 2 k-points): 31 s on 16 vCPUs (AMD EPYC).", "Our DFT code, r²SCAN single point with band energies (12 atoms, 147 k-points, bands at 4 k-points): 5 s on 4 vCPUs (Intel Xeon 6975P-C).", "Our DFT code, r²SCAN DFPT Γ-point phonons, permittivity and Born charges with their ground state (12 atoms, 75 k-points, further k-points of its own for the field's response): 48 s on 4 vCPUs (Intel Xeon 6975P-C).", "pydefect, finite-size charge corrections, 14 runs: 2 to 4 s each on 4 vCPUs, summing to 33 s.", "Its runs, timed or not, include those on the perfect crystal, and the semilocal search for the defect's structures."]}}